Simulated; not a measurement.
{"formula": "AuU(PO4)2", "space_group": "C2/m", "property": "altermagnetism and spin splitting", "method": {"name": "r²SCAN+U (U = 1 eV on uranium)", "program": "dft", "known_error": "Its classing of a given order agreed with a second analysis for all 137 antiferromagnets in our tests, so it is as sure as the calculated order and structure."}, "notes": ["These values belong to the calculated collinear order, which may well not be the real one, and another order would have others.", "In the calculated order, spins are opposed in half of the U–U pairs at 5.47 Å and in all at 5.58 Å. The real crystal's pattern can be another.", "The values leave out spin–orbit coupling.", "The remaining notes are on the crystal's structure and ground state.", "The moments on uranium are the spins alone, without the orbital moment, which opposes the spin and is usually as large or larger. The real moments on uranium, and their order, may be quite different, or they may vanish.", "In our tests on UO₂, CeO₂ and CeF₃, the gap in r²SCAN+U was about 1 to 3 eV too narrow (against the measured gaps in Chen and Kaltsoyannis, J. Phys. Chem. C 126, 11426, 2022; Lukens et al., Chemical Science, 2023; and Itoh et al., Journal of Luminescence, 2009).", "With spin–orbit coupling a gap in r²SCAN+U is usually too narrow, so it needn't be nearer the real one than the gap without.", "r²SCAN+U can choose the wrong magnetic order, or give one to a crystal that really has none."], "caution": "The crystal's structure or ground state is in some doubt; see the notes after the results.", "structure": {"cell": {"a": 9.405, "b": 5.584, "c": 8.459, "beta": 105.36}, "sites": [["Au", "2a", 0, 0, 0], ["U", "2c", 0, 0, 0.5], ["P", "4i", 0.2936, 0, 0.287], ["O", "4i", 0.1853, 0, 0.3972], ["O", "4i", 0.2176, 0, 0.107], ["O", "8j", 0.106, 0.2772, 0.6657]], "relaxed_in": "r²SCAN+U (U = 1 eV on uranium)", "starting_structure": "a calculated one from the Alexandria database"}, "values": {"is_altermagnet": false, "largest_spin_moment_within_a_sphere_μB": 0.9}, "ground_state": {"method": "r²SCAN+U", "program": "dft", "energy_above_hull_meV_per_atom": 39, "magnetic_order": "antiferromagnetic", "kind_of_order_is_decided_in_this_method": false}, "notes_on_the_results": {"notes": ["It isn't an altermagnet, since a translation takes one spin's atoms to the other's, which makes the two spins' bands the same at every k-point. None of the orders that were searched is one.", "The remaining notes are on the crystal's structure and ground state.", "The magnetic order is undecided, since the lowest states are too close to rank with confidence.", "The gap depends on the order: in r²SCAN+U and on the same k-points, another state, with a net moment of 1.0 μB per formula unit, has a gap that is 0.08 eV narrower."]}}